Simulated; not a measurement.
{"formula": "TiCoPdSn", "space_group": "F-43m", "property": "magnetocrystalline anisotropy and orbital moments", "method": {"name": "r²SCAN with spin–orbit coupling, in the projected form, by second variation, summed by tetrahedra", "program": "dft", "known_error": "On 20 ferromagnetic metals in our tests, given their measured structures and orders, it had the measured easy direction for 16 and the anisotropy constant within a factor of two for 10, but another order can reverse its sign. r²SCAN has no unique form for spins that can tilt. On 60 random magnets with small cells, in the DFT code but with smearing, older PAW data and coarser k-meshes, the spin–orbit part in its multicollinear form, which we trust less, differed from the projected form's by a median of 21%, and had the other sign for 6. In the projected form, second variation came within 10% of self-consistent runs for 56 of the 58 of those that had both."}, "notes": ["In the calculated order, spins are opposed in half of the Co–Co pairs at 4.44 Å and in all at 6.28 Å. The real crystal's pattern can be another.", "The anisotropy is for 0 K, and includes the dipolar energy. We haven't tested the orbital moments against measurements.", "The remaining notes are on the crystal's structure and ground state.", "r²SCAN puts the magnetic metals Cr, Fe and Co too low in energy beside many of their compounds, so one that has been made can seem unstable, most of all where that element is among its competing phases.", "r²SCAN can give a metal moments that are too large, or that the real one lacks, and can choose the wrong order."], "caution": "The crystal's structure or ground state is in some doubt; see the notes after the results.", "structure": {"cell": {"a": 6.285}, "sites": [["Ti", "4a", 0, 0, 0], ["Co", "4c", 0.25, 0.25, 0.25], ["Pd", "4d", 0.75, 0.75, 0.75], ["Sn", "4b", 0.5, 0.5, 0.5]], "relaxed_in": "r²SCAN", "starting_structure": "a calculated one from the Alexandria database"}, "values": {"anisotropy_constant_MJ_per_m3": -0.19, "anisotropy_energy_meV_per_magnetic_atom": -0.073, "easy_plane_at_right_angles_to": "[1 −1 1]", "direction_is_clear_of_the_k_point_error": true, "orbital_moments_μB": {"spins along [1 −1 1]": {"Ti": 0.014, "Co": 0.057}, "spins along [110]": {"Ti": 0.0, "Co": 0.061}}}, "ground_state": {"method": "r²SCAN", "program": "dft", "energy_above_hull_meV_per_atom": 97, "magnetic_order": "antiferromagnetic"}, "notes_on_the_results": {"notes": ["Spin–orbit coupling is added to the collinear state by second variation. In r²SCAN the spin moments within atomic spheres are Co ±1.66 μB.", "The spins lie in the plane at right angles to [1 −1 1]. Along [1 −1 1] they cost 0.073 meV per magnetic atom more, so K = −0.188 MJ/m³, to within about 0.029 from the k-points and how they are summed. The order has less symmetry than the crystal, and this is for the domain whose spins are reversed by the shortest step along [101] and kept by that along [011].", "In meV per magnetic atom, the energy along [110] less that along [1 −1 1] is made of −0.056 from spin–orbit coupling in second variation with smearing, −0.004 from removing the smearing and −0.013 from the dipolar fields between the atoms (without a sample's shape). Half the change in each element's spin–orbit energy is Ti −0.002, Co −0.055, Pd −0.053, Sn +0.054. That splits what two elements cause together equally between them, and would add up to the first part if second order were exact.", "Orbital moments are means over a site's atoms, projected on orthogonalised (Löwdin) atomic orbitals, in second variation, and positive where parallel to the atom's spin.", "The dipolar part is summed over the spin density of the run without spin–orbit coupling. It leaves out each atom's field on itself, taking an atom to be all the points that lie nearest to it.", "In its projected form, r²SCAN sees the spin density only along the direction that is being tested, so a tilt of the spins away from that direction has no exchange field.", "The finest k-mesh has 3,136 points. The directions' energies are summed on it by tetrahedra, which have no smearing but converge more slowly with the k-mesh. The density, the spin and orbital moments and the elements' shares have a Gaussian smearing of 0.1 eV. The PAW data and the cutoff, of 561 eV, are the defaults of the DFT code.", "The remaining notes are on the crystal's structure and ground state.", "In its magnetic order, a distortion shifts atoms by up to 0.01 Å, which is averaged out in the structure that is given."]}, "run_times": {"this_property": ["r²SCAN single point (8 atoms, 392 k-points, spin-polarised): 27 s on 4 vCPUs (Intel Xeon).", "NumPy and SciPy, dipolar sum over the spin density: 3 s on 4 vCPUs (Intel Xeon).", "r²SCAN single point with force-theorem magnetic anisotropy, continued from the converged state, 2 runs (8 atoms, 392 k-points, spin-polarised): 74 s and 4.9 min (3,136-point k-mesh for the non-self-consistent bands) on 4 vCPUs (Intel Xeon).", "Together these used 26 vCPU-minutes."]}}